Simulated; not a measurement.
{"formula": "VH2", "space_group": "I4/mmm", "property": "altermagnetism and spin splitting", "method": {"name": "r²SCAN", "program": "dft", "known_error": "Its classing of a given order agreed with a second analysis for all 137 antiferromagnets in our tests, so it is as sure as the calculated order and structure."}, "notes": ["In the calculated order, spins are opposed in all of the V–V pairs at 3.01 Å and in none at 3.09 Å. The real crystal's pattern can be another."], "caution": "The crystal's structure or ground state is in some doubt; see the notes after the results.", "values": {"is_altermagnet": false, "largest_spin_moment_within_a_sphere_μB": 1.31}, "structure": {"cell": {"a": 3.087, "c": 4.155}, "sites": [["V", "2a", 0, 0, 0], ["H", "4d", 0, 0.5, 0.25]], "relaxed_in": "r²SCAN", "starting_structure": "a measured one from the Crystallography Open Database"}, "ground_state": {"method": "r²SCAN", "program": "dft", "energy_above_hull_meV_per_atom": 0, "magnetic_order": "antiferromagnetic"}, "notes_on_the_results": {"notes": ["It isn't an altermagnet, since a translation takes one spin's atoms to the other's, which makes the two spins' bands the same at every k-point. None of the orders that were searched is one.", "The remaining notes are on the crystal's structure and ground state.", "The crystal's relaxation began in space group Fm-3m with 3 atoms in the primitive cell, and didn't keep that symmetry.", "Only some starts reach its moments, and DFT often gives such a metal moments that the real one lacks, so this one's may not be real."]}}